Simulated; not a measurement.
{"formula": "C24H20Br2N2O4", "space_group": "P-1", "property": "band gap under pressure", "method": {"name": "r²SCAN+rVV10, from cells of slightly less and more volume with the shape and atoms relaxed, at 0 K", "program": "dft", "known_error": "In our tests of r²SCAN on nine mostly stiff crystals without moments, the gap's dE/d ln V was on average 1.0 eV from the measured one and its dE/dP 7 meV per GPa, though a soft crystal's error per GPa can be many times that."}, "notes": ["Its molecules, chains or layers are only weakly bound to one another, so the modulus, and any slope per GPa, is rough.", "The remaining notes are on the crystal's structure and ground state.", "In a crystal of molecules, the gap in r²SCAN+rVV10 was typically 35 to 45% narrower than by G₀W₀ in our tests."], "values": {"gap_slope_with_pressure_meV_per_GPa": -114, "gap_slope_with_log_volume_eV": 1.27, "least_direct_gap_slope_with_log_volume_eV": 1.16, "hydrostatic_bulk_modulus_GPa": 11.2}, "structure": {"cell": {"a": 5.595, "b": 7.219, "c": 13.391, "alpha": 94.14, "beta": 99.08, "gamma": 101.85}, "sites": [["C", "2i", 0.0058, 0.0821, 0.3575], ["C", "2i", 0.0808, 0.7791, 0.3945], ["C", "2i", 0.1414, 0.3138, 0.6669], ["C", "2i", 0.1584, 0.9755, 0.4076], ["C", "2i", 0.1888, 0.3988, 0.1675], ["C", "2i", 0.2164, 0.007, 0.705], ["C", "2i", 0.2099, 0.203, 0.1247], ["C", "2i", 0.2784, 0.2557, 0.941], ["C", "2i", 0.2905, 0.2052, 0.7176], ["C", "2i", 0.3464, 0.2194, 0.0383], ["C", "2i", 0.4752, 0.6999, 0.2088], ["C", "2i", 0.493, 0.259, 0.8976], ["H", "2i", 0.0624, 0.2361, 0.3689], ["H", "2i", 0.0236, 0.1156, 0.098], ["H", "2i", 0.0659, 0.3872, 0.224], ["H", "2i", 0.0986, 0.2731, 0.9062], ["H", "2i", 0.1115, 0.4721, 0.1056], ["H", "2i", 0.2, 0.4672, 0.6756], ["H", "2i", 0.3305, 0.0454, 0.4568], ["H", "2i", 0.3027, 0.1337, 0.1844], ["H", "2i", 0.3311, 0.9222, 0.7454], ["H", "2i", 0.318, 0.7558, 0.2286], ["O", "2i", 0.4149, 0.7962, 0.9463], ["O", "2i", 0.4314, 0.5004, 0.2142], ["N", "2i", 0.3219, 0.7719, 0.0371], ["Br", "2i", 0.2871, 0.6318, 0.4635]], "relaxed_in": "r²SCAN+rVV10", "starting_structure": "a measured one from the Crystallography Open Database"}, "ground_state": {"method": "r²SCAN+rVV10", "program": "dft", "energy_above_hull_meV_per_atom": 338, "band_gap_eV": 4.14, "magnetic_order": "none"}, "notes_on_the_results": {"notes": ["With 2% less and more volume (steps of 0.02 in ln V), and the shape and atoms relaxed, the pressure changes by +0.24 and −0.20 GPa, which is a bulk modulus of 11.2 GPa. Each 1% of volume changes a by 0.26%, b by 0.38% and c by 0.41%, and the angles too.", "The r²SCAN+rVV10 gap changes by −26 meV when squeezed and by +25 meV when stretched, so dE/d ln V is 1.27 eV and dE/dP is −113.5 meV per GPa.", "The least direct gap changes by −24 meV when squeezed and by +23 meV when stretched, so its dE/d ln V is 1.16 eV and its dE/dP is −103.6 meV per GPa."]}, "run_times": {"this_property": ["r²SCAN+rVV10 relaxation in a fixed cell, 11 runs (52 atoms, 84 k-points): from 29 s (1 step) to 3.3 min (12 steps) on 16 vCPUs (Intel Xeon), summing to 19 min.", "r²SCAN+rVV10 single point with band energies, 3 runs (52 atoms, 24 k-points): from 18 s (bands at 38 k-points) to 26 s (bands at 64 k-points) on 16 vCPUs, summing to 62 s.", "Together these used 5.5 vCPU-hours."]}}